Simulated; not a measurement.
{"formula": "Y2Cu2Au", "space_group": "P4/mbm", "property": "optical response and colour of a metal", "method": {"name": "r²SCAN", "program": "dft", "known_error": "In our tests on 21 metals, its reflectance near 633 nm missed the measured one by 4 percentage points in the median, but by 19 to 28 in copper, TiN and AuAl₂, and in an earlier test by 38 in VN."}, "notes": ["The spectrum is that of independent particles, without local fields or spin–orbit coupling. The free electrons' damping isn't calculated, but taken as 0.1 eV. The transitions between bands are smeared by 0.1 eV, and their lifetimes, which would smooth peaks and dips, are left out.", "A reflectance is a flat surface's at normal incidence, and the colour is that of its mirror reflection in daylight. They and ε are means over polarisations. The film is free-standing and has that mean ε, and the sunlight is AM1.5G. The sphere is far smaller than the wavelength, and a value for a range is a mean over photon energy. The dip is the lowest clear local minimum from 390 to 750 nm, and its place is only rough.", "r²SCAN puts the filled d bands of Cu and Au too high, so any transitions from them begin too low, in a true metal by some tenths of an eV.", "The lowest plasmon is taken as the first energy at which ε₁ rises through zero with an ε₂ under 2, or under 5 if that zero is sharp. The strongest peak of energy loss can lie far higher. Over 8 eV ε₁ often grazes zero, so the plasmon can be many eV wide, and another zero could have counted. Its energy hasn't been tested against measurement."], "structure": {"cell": {"a": 7.291, "c": 3.729}, "sites": [["Y", "4g", 0.1822, 0.6822, 0], ["Cu", "4h", 0.3831, 0.8831, 0.5], ["Au", "2b", 0, 0, 0.5]], "relaxed_in": "r²SCAN", "starting_structure": "a calculated one from the Alexandria database"}, "values": {"unscreened_plasma_energy_of_free_electrons_eV": 4.32, "least_unscreened_plasma_energy_over_polarisations_eV": 4.09, "polarisation_of_plasmon_and_onset": "along c", "lowest_plasmon_eV": 10.8, "interband_onset_eV": null, "reflectance_percent": {"450 nm": 35, "550 nm": 55, "633 nm": 64, "650 nm": 64}, "permittivity_at_633_nm": {"ε1": -7.9, "ε2": 12}, "dip_in_reflectance": {"wavelength_nm": 430, "reflectance_percent": 30}, "interband_ε2": {"0.5 eV": 92, "0.75 eV": 42, "1 eV": 22, "1.25 eV": 21, "1.5 eV": 18, "2 eV": 11, "3 eV": 7.0, "5 eV": 6.5}, "plasmonic_quality_−ε1/ε2_at_633_nm": 0.66, "colour_CIELAB": {"L*": 79, "a*": 0, "b*": 21, "C*": 21}, "sunlight_absorbed_by_an_opaque_piece_percent": 38, "daylight_through_a_10_nm_film_percent": 41, "width_of_hyperbolic_range_eV": 0.0, "absorption_of_a_small_sphere_in_water_um2_per_um3": {"400 to 700 nm": 28, "700 to 1350 nm": 6.0}, "mean_interband_ε2_from_800_to_2500_nm": 34}, "ground_state": {"method": "r²SCAN", "program": "dft", "energy_above_hull_meV_per_atom": 85, "magnetic_order": "none"}, "notes_on_the_results": {"notes": ["The free electrons' plasma energy is 4.32 eV (4.1 across c and 4.7 along c). The plasmon is given for light polarised along c, where the crystal conducts best. That polarisation's ε₁ first rises through zero at 2.52 eV, but with an ε₂ of 5.5 that is too damped to count as a plasmon. The lowest zero that is sharp, or has little loss, is the plasmon at 10.80 eV.", "Up to 8 eV, the mean ε₂ of the transitions between bands has a local peak of 10 at 3.6 eV. For light polarised along c, the ε₂ of the transitions between bands is already over 1 at 0.3 eV, the lowest energy that is looked at, so no onset is given. A clear window, in which it stays under 1 just above the plasmon, is looked for only where the plasmon lies under 5 eV.", "At 633 nm, depending on the polarisation, it reflects 61% across c and 69% along c, a contrast of 8 points.", "Between 0.5 and 5 eV, a small sphere of it in water absorbs with its most prominent peak at 2.71 eV, where its cross-section for each volume is 40 μm² per μm³ and ε is −2.0 + 6.0i for the polarisation that absorbs most. By 5 eV that cross-section has risen further, to 65. The sphere's plasmon needs ε₁ near −3.5 and a small ε₂.", "From 4.86 eV to 5.38 eV, ε₁ is negative for one polarisation and positive for another, and that is the widest of several such stretches. But to count as hyperbolic it has to be larger in size than ε₂ in both, and no such range is 0.05 eV wide. Within that stretch it comes nearest at 5.20 eV, where ε is 0.47 + 6.7i across c and −1.0 + 6.2i along c."]}, "run_times": {"this_property": ["r²SCAN single point with independent-particle optics (10 atoms, 300 k-points, 150-point k-mesh for the optics, 161 bands, k·p interpolation between the k-points): 74 s on 4 vCPUs (AMD EPYC)."]}}